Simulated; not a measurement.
{"formula": "CeIr2Zn20", "space_group": "Fd-3m", "property": "Bader charges", "method": {"name": "r²SCAN, with Bader's analysis of the density", "program": "our DFT code", "known_error": "In our tests on over 100 crystals, our DFT code's and VASP's mean charges of an element differed by 0.01 e in the median, and by about 0.3 e at most, in perchlorates, where our DFT code's match a calculation with all the electrons."}, "notes": ["Sites are numbered by element in the order of the structure's list, and are given only where an element's atoms differ by 0.05 e or more.", "A Bader charge is not an oxidation state: in a salt it's usually smaller, and in an alloy it also counts how the atoms share the space.", "Our own script averages the atoms' charges, and gives any maximum of the density on a bond between two like atoms of a non-metal or metalloid to those atoms.", "Electrons between the atoms, as in an electride, count as an atom's unless the density has a maximum there.", "The values leave out spin–orbit coupling.", "The remaining notes are on the crystal's structure and ground state.", "r²SCAN leaves the 4f electron of trivalent Ce at the Fermi level, which can make an insulator a metal. A partly filled 4f shell has several states in r²SCAN, and a calculation can end in one that is up to 0.1 eV per atom above the lowest.", "r²SCAN can give a metal moments that are too large, or that the real one lacks, and can choose the wrong order."], "caution": "The crystal's structure or ground state is in some doubt; see the notes after the results.", "structure": {"origin_choice": 2, "cell": {"a": 14.134}, "sites": [["Ce", "8a", 0.125, 0.125, 0.125], ["Ir", "16d", 0.5, 0.5, 0.5], ["Zn", "16c", 0, 0, 0], ["Zn", "48f", 0.4864, 0.125, 0.125], ["Zn", "96g", 0.0596, 0.0596, 0.3242]], "relaxed_in": "r²SCAN", "starting_structure": "a calculated one from the Materials Project"}, "values": {"mean_charges_e": {"Ce": 1.26, "Ir": -1.31, "Zn": 0.07}, "charges_of_unlike_sites_e": {"Zn1": -0.1, "Zn2": 0.24, "Zn3": 0.01}, "mean_basin_volumes_Å3": {"Ce": 19.8, "Ir": 19.8, "Zn": 14.7}}, "ground_state": {"method": "r²SCAN", "program": "our DFT code", "energy_above_hull_meV_per_atom": 9, "magnetic_order": "ferromagnetic", "kind_of_order_is_decided_in_this_method": false}, "notes_on_the_results": {"notes": ["The remaining notes are on the crystal's structure and ground state.", "The magnetic order is undecided, since the lowest states are too close to rank with confidence.", "Spin–orbit coupling takes the ground state's density of states at the Fermi level from 0.34 to 0.41 per eV per atom.", "Spin–orbit coupling takes the ground state's largest spin moment from 0.69 to 0.29 μB."]}, "run_times": {"this_property": ["Our DFT code, r²SCAN single point with Bader charges (46 atoms, 128 k-points, spin-polarised): 17 min on 16 vCPUs (Intel Xeon)."]}}